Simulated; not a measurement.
{"formula": "LaTaRh2Sb2", "space_group": "Pmn2_1", "property": "band gap", "method": {"name": "HSE06, without phonons or spin–orbit coupling, but for the values that name the coupling", "program": "dft", "known_error": "In our tests on 13 compounds of Ru, Rh or Os without moments, to which it gave under 2.3 eV, HSE06's gap was always wider than the measured one, by 0.35 eV on average."}, "notes": ["HSE06's band edges were sought on its k-mesh, at points where the ground state's bands lie at or near their edges, and where its own levels pointed to a narrower gap. So a place that symmetry doesn't fix is usually taken from those bands, and is only rough.", "The change that spin–orbit coupling makes to the gap is from HSE06 made self-consistent with it.", "Coordinates of k are in the reciprocal axes of the conventional cell."], "values": {"band_gap_eV": 0.91, "gap_type": "indirect", "valence_top_at": "zone-boundary point k = (0, 0.5, 0)", "conduction_bottom_at": "near k = (0, 0, 0.43)", "least_direct_gap_eV": 1.13, "least_direct_gap_at": "Γ", "band_gap_with_spin_orbit_eV": 0.91, "least_direct_gap_with_spin_orbit_eV": 1.1}, "structure": {"cell": {"a": 4.483, "b": 9.324, "c": 6.5}, "sites": [["La", "2a", 0, 0.1174, 0], ["Ta", "2a", 0, 0.6126, 0.0055], ["Rh", "2a", 0, 0.3976, 0.2682], ["Rh", "2a", 0, 0.8266, 0.2218], ["Sb", "2a", 0, 0.1513, 0.4961], ["Sb", "2a", 0, 0.6183, 0.5191]], "relaxed_in": "r²SCAN", "starting_structure": "a calculated one from the Open Quantum Materials Database"}, "ground_state": {"method": "r²SCAN", "program": "dft", "energy_above_hull_meV_per_atom": 54, "band_gap_eV": 0.62, "band_gap_with_spin_orbit_eV": 0.62, "magnetic_order": "none"}, "run_times": {"this_property": ["HSE06 single point with band energies, 2 runs (12 atoms): 18 s (18 k-points, bands at 2 k-points) and 54 s (72 k-points, bands at 6 k-points) on 16 vCPUs (AMD EPYC).", "HSE06+SOC single point with band energies (12 atoms, 18 k-points, bands at 2 k-points): 79 s on 32 vCPUs (AMD EPYC).", "Together these used 61 vCPU-minutes."]}}